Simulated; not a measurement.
{"formula": "Ga2SiSe", "space_group": "I-42d", "property": "point defect", "of": {"defect": "B on Si's site"}, "method": {"name": "r²SCAN supercell at one k-point, searched from several starting structures in PBEsol, corrected for its size, and set against HSE06's band edges", "program": "VASP 6.6.1, with our DFT code for the band edges and the permittivity, and pydefect 0.10.1 for the correction", "known_error": "Twenty-four acceptors' levels were 0.26 eV from measured ones on average, and mostly too deep; formation energies were 0.5 eV off for Schottky and Frenkel pairs, nearly all in halides, and a like calculation of neutral oxygen vacancies was 0.8 eV off."}, "notes": ["Charges from +1 to −1 were calculated, in a supercell of 48 atoms whose images lie 10.7 Å apart. There, at one mean-value k-point, away from Γ, VASP relaxed seven defect structures with PBEsol, and then, with r²SCAN, the best at each charge that the defect held. A relaxation stops, often at its first step in the second functional, once it is predicted to gain under 4 meV more in the first or 8 meV in the second, and that gain is counted. One that runs out of steps may have up to 50 meV left. The size correction (after Kumagai and Oba) uses a static permittivity of 14.1 to 14.6 by axis.", "Only the nearest neighbours are listed, so longer bonds may be left out.", "The remaining notes are on the crystal's structure and ground state.", "The gap in r²SCAN is typically 20 to 30% too narrow, by our tests."], "caution": "Some of these results are doubtful; see the notes after them.", "values": {"host_band_gap_eV": 1.75, "stable_charges": [0, -1], "transition_levels": [{"charges": "0/-1", "above_valence_band_eV": 0.03, "below_conduction_band_eV": 1.72, "kind": "shallow acceptor"}], "formation_energy_with_fermi_level_at_valence_band_top_eV": {"0": 1.5, "-1": 1.53}, "formation_energy_with_fermi_level_in_mid_gap_eV": 0.66, "growth_for_these_energies": {"favours_the_defect": "most", "chemical_potentials_from_elements_at_0_K_eV": {"B": -0.06, "Si": 0.0}, "in_equilibrium_with": ["the phases into which the crystal would decompose, in its place", "elemental Si", "solid SiB₃ from the Materials Project"]}}, "structure": {"cell": {"a": 5.679, "c": 11.481}, "sites": [["Ga", "8d", 0.2233, 0.25, 0.125], ["Si", "4a", 0, 0, 0], ["Se", "4b", 0, 0, 0.5]], "relaxed_in": "r²SCAN", "starting_structure": "a calculated one from the Alexandria database"}, "ground_state": {"method": "r²SCAN", "program": "our DFT code", "energy_above_hull_meV_per_atom": 37, "magnetic_order": "none"}, "notes_on_the_results": {"notes": ["Aligned by the mean electrostatic potential, HSE06's valence-band top lies 0.19 eV below r²SCAN's, and its conduction-band bottom 0.19 eV above r²SCAN's, whose gap is 1.38 eV with the supercell's settings. Unless it is said below, a deep level stays put while those edges move, so its depth changes by that edge's shift.", "The level (0/−1) is shallow: no deeper state of its hole was found by a search that began in PBEsol, and a hydrogen-like model with a calculated band mass of 0.49 free-electron masses binds it by roughly 0.033 eV.", "At a charge of −1, it has 4 Ga at 2.08 Å, where Si had 4 Ga at 2.38 Å.", "These energies put the crystal 37 meV per atom above its competing phases of other formulas, so it is taken as level with them, which narrows the chemical potentials' range or fixes them.", "With the Fermi level less than 0.22 eV below the conduction-band bottom its energy is below zero, so it would form until it had pushed the Fermi level back."]}, "run_times": {"this_property": ["Our DFT code, r²SCAN single point (8 atoms, 75 k-points): 6 s on 4 vCPUs (AMD EPYC).", "Our DFT code, HSE06 single point with band energies (8 atoms, 75 k-points, bands at 2 k-points): 37 s on 16 vCPUs (AMD EPYC).", "Our DFT code, r²SCAN single point with band energies (8 atoms, 5×5×5 k-mesh, bands at 4 k-points): 9 s on 4 vCPUs (AMD EPYC).", "Our DFT code, r²SCAN DFPT Γ-point phonons, permittivity and Born charges with their ground state (8 atoms, 147 k-points, further k-points of its own for the field's response): 42 s on 16 vCPUs (AMD EPYC).", "pydefect, finite-size charge corrections, 6 runs: 2 s each on 4 vCPUs (AMD EPYC), summing to 12 s.", "Its runs, timed or not, include those on the perfect crystal, and any on an element, but not those behind its hull of competing phases."]}}